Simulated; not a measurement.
{"material": "amorphous Ge₁₉Se₄₇S₂₂Te₁₂", "family": "selector and phase-change alloys", "design": {"base": "Se", "second": "Te", "second_percent": 12, "third": "Ge", "third_percent": 19, "fourth": "S", "fourth_percent": 22}, "nominal_atomic_percent": {"Ge": 19.0, "S": 22.0, "Se": 47.0, "Te": 12.0}, "method": "One cell of this glass, which learned potentials quenched from the melt and DFT then relaxed. One cell's values scatter about the glass's. The melts were cooled under a load, which was chosen to bring six trial glasses near their measured densities. So fast a quench leaves more disorder than a real glass has, and the composition may really crystallise or unmix. VASP then calculated the cells in r²SCAN+rVV10 at one k-point, without spin. A learned potential proposes how the ions follow a strain or a field, and directions in which it slides are pinned. That can leave one cell's modulus a fifth too high. The moduli are Voigt's averages, an upper bound. Neighbours are counted within 0.4 Å of the sum of their covalent radii but not across four-membered rings, and their means are over the atoms. The mean bond length averages each kind of bond's median. The formation energy is from the elements' crystals and molecules, with no correction. The electrons' responses are plain r²SCAN's. The spectrum is of independent electrons on a finer mesh, with the empty bands raised by HSE06's shift. Tauc's line is fitted where α is 100,000 to 400,000 per cm. The index is at 1550 nm, from that spectrum alone. The index leaves out the defects' absorption, below the Tauc gap or under 0.25 eV in r²SCAN. A nearly gapless cell's index can be a fifth from the others'.", "check_against_measurements": {"summary": "Against measurements on chalcogenide films and glasses, this method's mean error, and its root-mean-square error in a change, were: density 3% low and 4% (32 cases, and 1 with no value); Young's modulus 14% low and 20% (32 cases); index 7% high and 11% (18 cases); dielectric constant κ 4% high and 24% (8 cases, and 2 with no value); Tauc gap 22% low and 29% (27 cases). Over amorphous materials of all sorts, they were 1% high and 2% for 50 bond lengths, and 1% high and 13% for 53 coordination numbers. Between like materials the Tauc gap did no better than predicting no change. There were too few cases to judge dielectric constant κ. No formation energy or thermal conductivity was compared.", "properties": {"density": {"bar": "met", "least_change_taken_as_resolved": "10%"}, "Young's modulus": {"bar": "missed, with an error in a change of 20%, against a bar of 13% and 44% for predicting no change", "least_change_taken_as_resolved": "22%"}, "refractive index": {"bar": "missed, with an error in a change of 11%, against a bar of 3.5% and 22% for predicting no change", "least_change_taken_as_resolved": "13%"}, "mean bond length": {"bar": "missed, with an error in a change of 2.7% among films, against a bar of 2% and 22% for predicting no change", "least_change_taken_as_resolved": "4%"}, "mean coordination number": {"bar": "missed, with an error in a change of 13% (15% among films), against a bar of 10% and 69% for predicting no change", "least_change_taken_as_resolved": "17%"}}, "failed": {"Tauc gap, between like materials": "an error in a change of 29%, against a bar of 9% and 24% for predicting no change"}}, "atoms_in_the_cell": {"Ge": 19, "S": 22, "Se": 47, "Te": 12}, "density_g_per_cm3": 3.978, "youngs_modulus_gpa": 12.647, "mean_coordination": 2.38, "mean_bond_length_angstrom": 2.362, "formation_energy_ev_per_atom": -0.092, "bulk_modulus_gpa": 11.495, "shear_modulus_gpa": 4.803, "failures": [], "structure_from_the_learned_potential": {"cubic_cell_side_angstrom": 14.626, "positions_angstrom": {"Ge": [[4.246, 5.768, 3.311], [7.962, 0.864, 10.054], [8.822, 4.074, 11.646], [0.038, 3.629, 8.113], [10.278, 14.437, 12.839], [14.176, 14.159, 3.446], [6.837, 8.522, 13.79], [1.74, 11.598, 9.6], [11.665, 2.421, 13.464], [3.517, 1.152, 14.106], [2.473, 5.177, 8.647], [3.66, 12.579, 12.489], [0.639, 11.597, 6.211], [8.962, 9.387, 10.987], [14.569, 1.068, 0.916], [14.108, 9.47, 7.839], [7.035, 6.626, 1.416], [5.633, 3.07, 11.621], [12.197, 8.705, 2.2]], "S": [[5.362, 5.114, 1.486], [0.589, 1.494, 2.997], [8.33, 14.126, 11.8], [0.093, 10.094, 9.91], [8.056, 10.166, 12.911], [0.9, 5.398, 7.075], [12.373, 4.472, 3.553], [1.649, 12.867, 7.77], [4.895, 14.334, 13.137], [7.753, 6.501, 13.945], [11.953, 0.916, 11.829], [6.421, 8.782, 1.367], [3.613, 10.384, 9.849], [10.081, 7.529, 11.107], [7.707, 2.277, 2.883], [13.738, 10.324, 1.965], [13.365, 13.874, 1.356], [9.675, 4.006, 5.929], [13.136, 11.216, 6.8], [7.396, 2.989, 12.991], [1.495, 0.202, 14.15], [9.093, 9.117, 7.673]], "Se": [[3.545, 12.816, 1.46], [1.557, 13.083, 11.435], [3.512, 3.082, 12.736], [12.426, 7.951, 4.444], [10.207, 11.199, 10.046], [7.378, 9.381, 9.148], [2.718, 1.935, 7.161], [4.506, 4.667, 7.527], [5.032, 11.858, 10.671], [5.099, 13.827, 6.829], [10.914, 12.341, 13.69], [1.397, 9.343, 6.425], [1.726, 6.841, 11.861], [7.926, 6.167, 10.83], [13.778, 6.088, 4.012], [5.528, 6.689, 8.069], [9.923, 9.438, 1.906], [12.519, 4.104, 9.015], [5.51, 5.272, 10.86], [8.777, 7.52, 6.287], [1.226, 12.584, 4.13], [8.737, 5.833, 2.886], [2.733, 7.259, 9.819], [2.669, 4.119, 3.971], [0.371, 1.645, 6.836], [1.524, 3.469, 9.972], [9.357, 5.444, 7.504], [4.454, 10.795, 4.416], [4.806, 8.604, 12.556], [4.281, 1.75, 1.646], [9.014, 3.799, 1.798], [5.653, 1.382, 9.95], [12.519, 14.117, 5.128], [10.835, 4.567, 12.849], [6.588, 1.055, 1.471], [8.462, 14.042, 8.219], [11.826, 3.518, 5.474], [2.853, 7.636, 2.739], [7.16, 0.297, 6.498], [12.457, 6.971, 0.634], [9.345, 2.741, 9.749], [6.043, 6.637, 4.611], [3.423, 11.145, 14.41], [10.097, 1.21, 0.135], [13.646, 3.063, 14.607], [4.909, 7.956, 6.174], [12.447, 7.822, 8.037]], "Te": [[12.237, 8.744, 13.315], [1.694, 6.662, 0.729], [10.493, 0.593, 4.06], [13.208, 6.315, 9.982], [14.38, 10.23, 14.255], [9.674, 13.215, 2.348], [5.638, 12.349, 2.747], [3.804, 6.381, 13.406], [9.422, 10.92, 3.903], [5.75, 11.372, 6.505], [3.785, 1.981, 4.867], [12.177, 11.5, 11.629]]}}, "structure_relaxed_by_dft": {"cubic_cell_side_angstrom": 14.517, "positions_angstrom": {"Ge": [[4.12, 5.744, 3.218], [7.855, 0.788, 9.9], [8.733, 4.017, 11.519], [0.006, 3.7, 8.07], [10.213, 14.301, 12.72], [13.997, 14.062, 3.421], [6.843, 8.418, 13.607], [2.006, 11.691, 9.447], [11.568, 2.408, 13.352], [3.552, 1.121, 14.128], [2.499, 5.215, 8.509], [3.879, 12.593, 12.342], [0.707, 11.509, 6.111], [8.97, 9.289, 10.812], [14.448, 1.143, 0.934], [14.169, 9.46, 7.929], [6.965, 6.568, 1.412], [5.51, 2.989, 11.482], [11.768, 8.725, 2.593]], "S": [[5.344, 5.009, 1.478], [0.499, 1.539, 3.046], [8.327, 13.88, 11.593], [0.382, 10.211, 9.926], [8.183, 10.013, 12.8], [0.844, 5.474, 7.007], [12.234, 4.384, 3.553], [1.805, 12.858, 7.552], [5.069, 14.273, 13.232], [7.673, 6.364, 13.813], [11.889, 0.894, 11.724], [6.304, 8.71, 1.263], [3.851, 10.428, 9.761], [9.994, 7.327, 10.837], [7.683, 2.49, 2.927], [12.711, 10.707, 2.06], [13.177, 13.865, 1.318], [9.573, 3.876, 5.849], [13.128, 11.151, 6.841], [7.297, 2.895, 12.835], [1.509, 0.193, 14.125], [9.111, 9.013, 7.488]], "Se": [[3.456, 12.571, 1.384], [1.935, 13.328, 11.149], [3.43, 2.985, 12.667], [12.496, 7.806, 4.687], [10.291, 11.063, 9.928], [7.403, 9.349, 8.958], [2.696, 1.944, 7.168], [4.463, 4.602, 7.326], [5.331, 11.824, 10.6], [5.0, 13.65, 6.66], [10.883, 12.214, 13.58], [1.492, 9.267, 6.414], [1.845, 6.806, 11.695], [7.934, 6.152, 10.652], [13.711, 5.944, 3.973], [5.602, 6.576, 7.896], [9.401, 9.186, 2.629], [12.42, 4.187, 9.056], [5.312, 5.158, 10.67], [8.701, 7.381, 6.16], [1.187, 12.451, 3.986], [8.789, 5.854, 2.79], [2.752, 7.311, 9.635], [2.57, 4.094, 3.952], [0.331, 1.678, 6.847], [1.536, 3.557, 9.899], [9.139, 5.318, 7.407], [4.393, 10.569, 4.18], [4.86, 8.49, 12.322], [4.322, 1.766, 1.742], [8.933, 3.87, 1.585], [5.533, 1.282, 9.824], [12.3, 13.956, 5.058], [10.722, 4.547, 12.74], [6.617, 0.979, 1.822], [8.361, 13.806, 8.103], [11.735, 3.4, 5.474], [2.645, 7.487, 2.485], [7.151, 0.043, 6.253], [12.045, 7.06, 0.921], [9.26, 2.671, 9.627], [5.952, 6.642, 4.435], [3.411, 11.038, 14.119], [9.952, 1.218, 0.098], [13.542, 3.124, 14.462], [4.874, 7.915, 6.096], [12.401, 7.994, 8.481]], "Te": [[12.334, 8.701, 13.451], [1.678, 6.205, 0.543], [10.377, 0.642, 3.925], [13.241, 6.293, 10.176], [14.252, 10.106, 0.293], [9.43, 13.139, 2.297], [5.67, 12.078, 2.524], [3.968, 6.197, 13.131], [8.849, 11.151, 4.15], [5.421, 11.134, 6.417], [3.616, 1.898, 4.811], [12.208, 11.481, 11.533]]}}, "run_times": ["melt and quench on a learned NEP in LAMMPS, and an anneal on PET-MAD-S 1.6, 6 runs (100 atoms): 669 to 702 s each on 4 vCPUs (Intel Xeon).", "r²SCAN+rVV10 relaxation in VASP, 6 runs (100 atoms): 586 to 2,156 s each on 16 vCPUs (AMD EPYC, Intel Xeon).", "r²SCAN response to a field in VASP, 4 runs (100 atoms): 1,175 to 2,060 s each on 16 vCPUs (AMD EPYC, Intel Xeon).", "r²SCAN+rVV10 force constants in VASP, 4 runs (100 atoms): 588 to 772 s each on 16 vCPUs (AMD EPYC, Intel Xeon).", "r²SCAN+rVV10 elastic constants in VASP, 6 runs (100 atoms): 886 to 1,563 s each on 16 vCPUs (AMD EPYC, Intel Xeon).", "HSE06 levels in VASP, 4 runs (100 atoms): 143 to 234 s each on 16 vCPUs (AMD EPYC, Intel Xeon).", "r²SCAN optical spectrum in VASP, 4 runs (100 atoms): 393 to 608 s each on 16 vCPUs (AMD EPYC, Intel Xeon)."]}